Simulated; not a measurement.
{"series": "Loss of acac from M(acac)(CO)2 as a radical, in the gas", "what_changes": "the central atom, M", "about": "These values are gathered from the members' own records, and the series may have further members that aren't given here. A pair of members is compared in the methods that have both. The methods disagree on it if two put it in opposite orders, each by more than any stated margin, and it's otherwise too close to tell if one is within that margin. Signs are counted likewise. A percentage is null where the mean size is within the margin. Agreement between methods doesn't show that they're right.", "quantities": [{"quantity": "the reaction's enthalpy at 298 K, in kJ/mol", "methods_and_checks": ["Single points, in Gaussian bases, on PBE0-D3(BJ) structures, with shared vibrational and spin–orbit terms. CCSD(T) is in a triple-zeta basis, with MP2's correction to quadruple zeta. A member may never have been made. The check that follows covers only the members that are marked as within it. On 30 measured transition metals' bond enthalpies (nearly all to F, Cl or methyl, and none of them to Zr or Hf), ωB97M-V is off by a mean of 18 kJ/mol (4.8%), and passes the marks that were set beforehand."], "members": [{"member": "Co(acac)(CO)2", "note": "The reaction energy by ωB97M(2) lies 37 kJ/mol outside the range of ωB97M-V, PBE0-D3(BJ) and r²SCAN-D4. Either side may be wrong, as where one determinant describes a species badly. The methods disagree on the spin of Co(acac)(CO)2: the singlet is lower in r²SCAN-D4 and ωB97M(2). Every value is for the triplet.", "ωB97M-V": 350.6, "PBE0-D3(BJ)": 349.1, "r²SCAN-D4": 362.5, "ωB97M(2)": 312.1, "CCSD(T)": 354.2}, {"member": "Ir(acac)(CO)2", "note": "Ir(CO)2 has a degenerate ground state, whose spin–orbit lowering (about 42 kJ/mol to first order) is treated only roughly, and may be missed in part or wholly. Every method shares that error.", "ωB97M-V": 417.6, "PBE0-D3(BJ)": 432.6, "r²SCAN-D4": 447.3, "ωB97M(2)": 456.2, "CCSD(T)": 439.6}], "agreement": {"margin": 4.0, "all methods": {"on_each_member's_sign": {"agree": 2, "disagree": 0}, "on_each_pair's_order": {"agree": 1, "disagree": 0}}, "PBE0-D3(BJ) against ωB97M-V": {"on_each_member's_sign": {"agree": 2, "disagree": 0}, "on_each_pair's_order": {"agree": 1, "disagree": 0}, "mean_difference": 6.75, "mean_absolute_difference_as_percent_of_the_mean_size": 2.1, "mean_absolute_difference_in_changes_between_members_as_percent_of_their_mean_size": 24.6}, "r²SCAN-D4 against ωB97M-V": {"on_each_member's_sign": {"agree": 2, "disagree": 0}, "on_each_pair's_order": {"agree": 1, "disagree": 0}, "mean_difference": 20.8, "mean_absolute_difference_as_percent_of_the_mean_size": 5.4, "mean_absolute_difference_in_changes_between_members_as_percent_of_their_mean_size": 26.6}, "ωB97M(2) against ωB97M-V": {"on_each_member's_sign": {"agree": 2, "disagree": 0}, "on_each_pair's_order": {"agree": 1, "disagree": 0}, "mean_difference": 0.05, "mean_absolute_difference_as_percent_of_the_mean_size": 10.0, "mean_absolute_difference_in_changes_between_members_as_percent_of_their_mean_size": 115.1}, "CCSD(T) against ωB97M-V": {"on_each_member's_sign": {"agree": 2, "disagree": 0}, "on_each_pair's_order": {"agree": 1, "disagree": 0}, "mean_difference": 12.8, "mean_absolute_difference_as_percent_of_the_mean_size": 3.3, "mean_absolute_difference_in_changes_between_members_as_percent_of_their_mean_size": 27.5}}}]}